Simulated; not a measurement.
{"formula": "Ca2SiO4", "space_group": "Pnma", "property": "point defect", "of": {"defect": "La on Ca's site", "site": ["Ca", "4c", 0.2193, 0.25, 0.4903]}, "method": {"name": "HSE06 supercell at one k-point, with the atoms relaxed from where r²SCAN left them after a search in PBEsol, and corrected for its size, with r²SCAN's changes of energy in a larger supercell of 280 atoms", "program": "VASP 6.6.1, with our DFT code for the band gap and the permittivities, and pydefect 0.10.1 for the correction", "known_error": "Twenty donors' levels were 0.13 eV from measured ones on average, but the eight deeper than 0.1 eV were 0.3 off and the worst 1.2; those tests had no larger supercell and no relaxation in the hybrid."}, "notes": ["Only the nearest neighbours are listed, so longer bonds may be left out. An element's sites are numbered in the order in which the structure lists them.", "The remaining notes are on the crystal's structure and ground state.", "The gap in r²SCAN is typically 20 to 30% too narrow, by our tests."], "caution": "Some of these results are doubtful; see the notes after them.", "structure": {"cell": {"a": 11.206, "b": 6.748, "c": 5.075}, "sites": [["Ca", "4a", 0, 0, 0], ["Ca", "4c", 0.2193, 0.25, 0.4903], ["Si", "4c", 0.4036, 0.25, 0.9272], ["O", "4c", 0.0391, 0.25, 0.7028], ["O", "4c", 0.4073, 0.25, 0.2475], ["O", "8d", 0.1623, 0.5555, 0.297]], "relaxed_in": "r²SCAN", "starting_structure": "a measured one from the Crystallography Open Database"}, "values": {"host_band_gap_eV": 5.95, "stable_charges": null, "transition_levels": [{"charges": "+1/0", "above_valence_band_eV": null, "below_conduction_band_eV": null}]}, "ground_state": {"method": "r²SCAN", "program": "our DFT code", "energy_above_hull_meV_per_atom": 0, "magnetic_order": "none"}, "notes_on_the_results": {"notes": ["Charges from +1 to −1 were calculated, in a supercell of 112 atoms whose images lie 12.2 Å apart. There, at one mean-value k-point, away from Γ, VASP relaxed 29 defect structures with PBEsol, and then, with r²SCAN, the best at each charge that the defect held. A relaxation stops, often at its first step in the second functional, once it is predicted to gain under 4 meV more in the first or 8 meV in the second, and that gain is counted. One that runs out of steps may have up to 50 meV left. The size correction (after Kumagai and Oba) uses a static permittivity of 7.2 to 8.1 by axis. Each of two sites of Ca had its own search through the charges. The numbers here are for the site Ca2, on which the defect costs least in r²SCAN, to within 0.05 eV, at a charge of 0.", "VASP then relaxed the perfect cell and four of the defect's structures in HSE06, on the same lattice. The perfect cell's atoms moved by up to 0.01 Å, which gained 0.02 eV, and the defect's structures were given the same moves beforehand. The valence-band top is the perfect cell's highest level, moved by r²SCAN's step from its k-point to the true top. The gap of 5.95 eV is HSE06's by our DFT code on r²SCAN's structure, plus the 0.02 eV by which relaxing widened it at the cell's k-point.", "The study in r²SCAN has these doubts. At a charge of 0 the electron settles on La, whose empty 4f levels r²SCAN puts too low, so that charge's energy and levels aren't settled. The hybrid started only from its structures, so a level beside a charge of 0 isn't settled here either.", "With r²SCAN, VASP also relaxed the states that are stable or nearly so in a larger supercell, of 280 atoms whose images lie 16.6 Å apart, and corrected them likewise. That changed their energies by −0.01 eV at +1 and −0.02 eV at 0. HSE06 wasn't run in that cell, and its energies at those charges are given the same changes.", "As the Fermi level rises through the gap, the defect's charge seems to go from +1 to 0. (+1/0) isn't settled: at a charge of 0, the study in r²SCAN, with self-interaction taken out, traps its electron, and the hybrid binds it less than that study does, and by under 0.6 eV if at all, starting from a structure from that study. Whatever that state's energy, the charges +1 and −1 cross 5.92 eV above the valence-band top and 0.03 eV below the conduction-band bottom, so the donor level is at least that deep. It isn't known whether the defect can turn negative.", "Counting from the valence-band top, the study from r²SCAN's energies, in HSE06's gap of 5.93 eV on r²SCAN's structure, has (+1/0) at 4.96 eV. That study's energy at a charge of 0 isn't plain r²SCAN's, whose self-interaction tends to spread a carrier. The trapped electron's energy is taken from its orbital, as calculated in the same structure without that carrier. Not all of that study's levels are settled.", "At a charge of +1, it has 6 O at 2.33 to 2.48 Å, where Ca had 6 O at 2.29 to 2.45 Å.", "The defect's own relaxation in HSE06 gained 0.02 eV at +1 and 0.07 eV at −1. With self-interaction taken out, the study in r²SCAN traps an electron 0.97 eV from the conduction-band bottom, at a charge of 0. Methods can differ by half an eV or more on such a carrier, even on one structure.", "Where La has a partly filled d or f shell, its levels are less sure, since its starting structures and spins come from semilocal functionals, and a hybrid too can misplace such a shell. At a charge of −1 the extra electrons spread widely from each of the search's usual starting structures that settled in PBEsol, whose conduction band lies too low. So four distorted starting structures were relaxed again at a k-point where that band lies 0.51 eV higher. None gave a settled structure with those electrons localised in the gap. A DX centre isn't ruled out.", "The levels on the other site are only for information, and are from r²SCAN's energies in the first supercell, counted from HSE06's valence-band top. On Ca1 it costs 0.76 eV more in mid-gap, and has (+1/0) at 4.90 eV; (0/−1) at 5.88 eV.", "These further numbers aren't settled. A state at a charge of 0 isn't counted, since a carrier is bound less than in r²SCAN with its self-interaction taken out. If it is counted, then by HSE06's own states, at +1, 0 and −1, (+1/0) lies 0.48 eV below the conduction-band bottom.", "No starting structure put a second electron into the first one's distortion, so a state with two may lie lower than any here, which would deepen its level or add one.", "HSE06 often makes so wide a gap too narrow, by a few tenths of an eV or, in the widest, by over 2 eV, so levels may lie further from one edge or both than is given, and one just inside the true gap may be missed."]}, "run_times": {"this_property": ["Our DFT code, r²SCAN single point (28 atoms, 24 k-points): 14 s on 4 vCPUs (AMD EPYC).", "Our DFT code, HSE06 single point with band energies (28 atoms, 18 k-points, bands at 8 k-points): 2.5 min on 16 vCPUs (AMD EPYC).", "Our DFT code, r²SCAN single point with band energies (28 atoms, 64 k-points, bands at 4 k-points): 24 s on 4 vCPUs (AMD EPYC).", "Our DFT code, r²SCAN DFPT Γ-point phonons, permittivity and Born charges with their ground state (28 atoms, 24 k-points, further k-points of its own for the field's response): 63 s on 16 vCPUs (AMD EPYC).", "pydefect, finite-size charge corrections, 40 runs: 2 to 5 s each on 4 vCPUs (AMD EPYC), summing to 99 s.", "Its runs, timed or not, include those on the perfect crystal, and the semilocal search for the defect's structures."]}}